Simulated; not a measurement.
{"formula": "LaV3O9", "space_group": "P2_1/m", "property": "Raman spectrum", "method": {"name": "harmonic modes at Γ, from force constants, Born charges and Raman tensors by perturbation theory in r²SCAN, with Placzek's formula for a powder's areas at 532 nm and 300 K, off resonance", "program": "The DFT code, with our own scripts for the modes, their symmetries and their areas", "known_error": "In our tests on 40 insulators, half of 110 measured Raman lines were met within 1.4%, and nine in ten within 7%; the line of largest area was the one that is measured strongest in 8 of 10 crystals (whose spectra we took from memory), and no efficiency was set against a measured one."}, "notes": ["Strongest means of largest area. Widths aren't calculated, and a narrow line may stand taller.", "Only a few kinds of bond are examined in naming a mode's motion, so it may also stretch others.", "The remaining notes are on the crystal's structure and ground state.", "In our tests on thirteen oxides of pentavalent V, the gap in r²SCAN was from 13% narrower than the measured one to 30% wider, and more often wider."], "caution": "Some of these results are doubtful; see the notes after them.", "structure": {"cell": {"a": 4.974, "b": 9.489, "c": 7.44, "beta": 100.25}, "sites": [["La", "2e", 0.0784, 0.25, 0.0009], ["V", "2e", 0.7358, 0.25, 0.3487], ["V", "4f", 0.4441, 0.5725, 0.3011], ["O", "2e", 0.0654, 0.25, 0.3532], ["O", "2e", 0.6141, 0.25, 0.125], ["O", "2e", 0.7165, 0.25, 0.723], ["O", "4f", 0.2227, 0.0089, 0.1442], ["O", "4f", 0.2817, 0.1096, 0.7815], ["O", "4f", 0.3883, 0.5926, 0.5598]], "relaxed_in": "r²SCAN", "starting_structure": "a calculated one from the Materials Project"}, "values": {"lines_allowed_by_symmetry": 39, "strongest_line_cm-1": 994, "strongest_line_percent_of_area": 22, "strongest_line_efficiency_1e-9_per_cm_per_sr": 550, "total_efficiency_1e-9_per_cm_per_sr": 2500, "lines": [{"frequency_cm-1": 67, "symmetry": "Ag", "area_percent_of_strongest": 13, "kinetic_energy_and_motion": "La 42%, O 38%, V 20%"}, {"frequency_cm-1": 71, "symmetry": "Bg", "area_percent_of_strongest": 15, "kinetic_energy_and_motion": "La 59%, O 32%"}, {"frequency_cm-1": 85, "symmetry": "Ag", "area_percent_of_strongest": 15, "kinetic_energy_and_motion": "O 47%, V 35%, La 18%"}, {"frequency_cm-1": 99, "symmetry": "Bg", "area_percent_of_strongest": "<1", "kinetic_energy_and_motion": "O 64%, La 23%"}, {"frequency_cm-1": 103, "symmetry": "Ag", "area_percent_of_strongest": "<1", "kinetic_energy_and_motion": "La 64%, O 30%"}, {"frequency_cm-1": 124, "symmetry": "Ag", "area_percent_of_strongest": 8, "kinetic_energy_and_motion": "La 48%, O 27%, V 25%"}, {"frequency_cm-1": 139, "symmetry": "Bg", "area_percent_of_strongest": 1, "kinetic_energy_and_motion": "O 56%, V 43%"}, {"frequency_cm-1": 164, "symmetry": "Bg", "area_percent_of_strongest": 6, "kinetic_energy_and_motion": "O 70%, V 21%"}, {"frequency_cm-1": 170, "symmetry": "Ag", "area_percent_of_strongest": 5, "kinetic_energy_and_motion": "O 80%, V 16%"}, {"frequency_cm-1": 182, "symmetry": "Bg", "area_percent_of_strongest": "<1", "kinetic_energy_and_motion": "O 61%, V 39%"}, {"frequency_cm-1": 196, "symmetry": "Ag", "area_percent_of_strongest": 5, "kinetic_energy_and_motion": "O 92%"}, {"frequency_cm-1": 204, "symmetry": "Ag", "area_percent_of_strongest": 8, "kinetic_energy_and_motion": "O 54%, V 35%"}, {"frequency_cm-1": 225, "symmetry": "Ag", "area_percent_of_strongest": 12, "kinetic_energy_and_motion": "O 73%, V 25%"}, {"frequency_cm-1": 233, "symmetry": "Bg", "area_percent_of_strongest": 5, "kinetic_energy_and_motion": "O 57%, V 43%"}, {"frequency_cm-1": 242, "symmetry": "Ag", "area_percent_of_strongest": 2, "kinetic_energy_and_motion": "O 57%, V 43%"}, {"frequency_cm-1": 248, "symmetry": "Bg", "area_percent_of_strongest": "<1", "kinetic_energy_and_motion": "O 89%"}, {"frequency_cm-1": 262, "symmetry": "Bg", "area_percent_of_strongest": 23, "kinetic_energy_and_motion": "O 85%, V 15%"}, {"frequency_cm-1": 277, "symmetry": "Ag", "area_percent_of_strongest": 9, "kinetic_energy_and_motion": "O 81%, V 18%"}, {"frequency_cm-1": 288, "symmetry": "Bg", "area_percent_of_strongest": 44, "kinetic_energy_and_motion": "O 60%, V 40%"}, {"frequency_cm-1": 317, "symmetry": "Bg", "area_percent_of_strongest": 2, "kinetic_energy_and_motion": "O 90%"}, {"frequency_cm-1": 319, "symmetry": "Ag", "area_percent_of_strongest": 9, "kinetic_energy_and_motion": "O 87%"}, {"frequency_cm-1": 336, "symmetry": "Ag", "area_percent_of_strongest": 18, "kinetic_energy_and_motion": "O 61%, V 35%"}, {"frequency_cm-1": 374, "symmetry": "Ag", "area_percent_of_strongest": 14, "kinetic_energy_and_motion": "O 84%, V 16%"}, {"frequency_cm-1": 381, "symmetry": "Bg", "area_percent_of_strongest": 2, "kinetic_energy_and_motion": "O 73%, V 27%"}, {"frequency_cm-1": 424, "symmetry": "Ag", "area_percent_of_strongest": 9, "kinetic_energy_and_motion": "O 67%, V 32%"}, {"frequency_cm-1": 437, "symmetry": "Bg", "area_percent_of_strongest": 4, "kinetic_energy_and_motion": "V 54%, O 46%"}, {"frequency_cm-1": 458, "symmetry": "Ag", "area_percent_of_strongest": 23, "kinetic_energy_and_motion": "O 67%, V 33%"}, {"frequency_cm-1": 492, "symmetry": "Ag", "area_percent_of_strongest": 14, "kinetic_energy_and_motion": "O 65%, V 35%"}, {"frequency_cm-1": 500, "symmetry": "Bg", "area_percent_of_strongest": 3, "kinetic_energy_and_motion": "O 98%"}, {"frequency_cm-1": 540, "symmetry": "Ag", "area_percent_of_strongest": 13, "kinetic_energy_and_motion": "O 99%"}, {"frequency_cm-1": 674, "symmetry": "Bg", "area_percent_of_strongest": 17, "kinetic_energy_and_motion": "O 92%; stretches V–O"}, {"frequency_cm-1": 798, "symmetry": "Ag", "area_percent_of_strongest": 19, "kinetic_energy_and_motion": "O 83%, V 16%; stretches V–O"}, {"frequency_cm-1": 806, "symmetry": "Bg", "area_percent_of_strongest": 5, "kinetic_energy_and_motion": "O 78%, V 22%; stretches V–O"}, {"frequency_cm-1": 883, "symmetry": "Ag", "area_percent_of_strongest": 2, "kinetic_energy_and_motion": "O 77%, V 23%; stretches V–O"}, {"frequency_cm-1": 883, "symmetry": "Bg", "area_percent_of_strongest": 9, "kinetic_energy_and_motion": "O 66%, V 33%; stretches V–O"}, {"frequency_cm-1": 895, "symmetry": "Ag", "area_percent_of_strongest": 18, "kinetic_energy_and_motion": "O 66%, V 33%; stretches V–O"}, {"frequency_cm-1": 935, "symmetry": "Ag", "area_percent_of_strongest": 5, "kinetic_energy_and_motion": "O 83%, V 17%; stretches V–O"}, {"frequency_cm-1": 966, "symmetry": "Bg", "area_percent_of_strongest": 2, "kinetic_energy_and_motion": "O 85%, V 15%; stretches V–O"}, {"frequency_cm-1": 994, "symmetry": "Ag", "area_percent_of_strongest": 100, "kinetic_energy_and_motion": "O 81%, V 19%; stretches V–O"}], "optical_modes_by_where_symmetry_allows_them": {"Raman": "22Ag + 17Bg", "infrared": "16Au + 20Bu"}, "mean_electronic_permittivity": 4.3}, "ground_state": {"method": "r²SCAN", "program": "dft", "energy_above_hull_meV_per_atom": 14, "magnetic_order": "none"}, "notes_on_the_results": {"notes": ["In the vibration at 994 cm⁻¹, with the largest move of an atom taken as 0.1 Å, the first-order changes of length include −0.03 to +0.12 Å for V–O (1.63 to 1.86 Å long, and changing most at 1.63) and −0.09 to −0.01 Å for La–O (2.46 to 2.66 Å long, and changing most at 2.46).", "With a least direct gap of only 2.95 eV in r²SCAN, the Raman strengths are rough, and in our test a gap of 1.2 eV gave ZnO the wrong strongest line. They grow fast as a gap narrows, so any error in the gap shows in them, and a laser of 2.33 eV that is near the real gap, or above it, gives other strengths, by resonance.", "A separate calculation of its harmonic spectrum, by frozen waves, found no imaginary mode at its own wavevectors."]}, "run_times": {"this_property": ["r²SCAN DFPT Γ-point phonons, permittivity and Born charges with their ground state (26 atoms, 48 k-points, further k-points of its own for the field's response): 98 s on 16 vCPUs (AMD EPYC).", "r²SCAN DFPT Raman tensors and χ⁽²⁾ with their ground state (26 atoms, 45 k-points, further k-points of its own for the field's response): 2.2 min on 16 vCPUs (AMD EPYC).", "Together these used 62 vCPU-minutes."]}}